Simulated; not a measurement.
{"formula": "La8Zn2In", "space_group": "C2/m", "property": "electric field gradients and quadrupole couplings", "method": {"name": "r²SCAN", "program": "dft", "known_error": "In our tests on 74 crystals, 83 quadrupole couplings of various elements lay typically 10% from the measured ones, and within 25% four times in five, though small ones can be far off."}, "notes": ["The gradients are for atoms at rest. Vzz is the tensor's principal value of largest size. A coupling is the size of eQVzz/h, for the isotope's tabulated quadrupole moment Q (Stone, IAEA, INDC(NDS)-0833, 2021). A site's number counts its element's sites in the structure's order.", "Spin–orbit coupling is left out, which can move the gradients at and beside In. In our tests it moved some heavy elements' by next to nothing, and Bi's in Bi₂Se₃ by over half."], "caution": "Some of these results are doubtful; see the notes after them.", "values": {"sites": {"La1": {"Vzz_1e21_V_per_m2": -8.7, "asymmetry": 0.8, "isotope": "139La", "quadrupole_coupling_size_MHz": 43.4, "highest_NQR_line_MHz": 8.65}, "La2": {"Vzz_1e21_V_per_m2": 10.4, "asymmetry": 0.69, "isotope": "139La", "quadrupole_coupling_size_MHz": 51.6, "highest_NQR_line_MHz": 10.5}, "La3": {"Vzz_1e21_V_per_m2": -4.3, "asymmetry": 0.15, "isotope": "139La", "quadrupole_coupling_size_MHz": 21.4, "highest_NQR_line_MHz": 4.58}, "La4": {"Vzz_1e21_V_per_m2": -16.6, "asymmetry": 0.24, "isotope": "139La", "quadrupole_coupling_size_MHz": 82.5, "highest_NQR_line_MHz": 17.6}, "Zn": {"Vzz_1e21_V_per_m2": -2.17, "asymmetry": 0.23, "isotope": "67Zn", "quadrupole_coupling_size_MHz": 6.41, "highest_NQR_line_MHz": 1.9}, "In": {"Vzz_1e21_V_per_m2": -6.07, "asymmetry": 0.14, "Vzz_axis": "at 51° to its shortest bond (to La)", "isotope": "115In", "quadrupole_coupling_size_MHz": 113, "highest_NQR_line_MHz": 18.8}}}, "structure": {"cell": {"a": 18.583, "b": 5.075, "c": 8.184, "beta": 115.07}, "sites": [["La", "4i", 0.0878, 0, 0.4633], ["La", "4i", 0.1783, 0, 0.9765], ["La", "4i", 0.3146, 0, 0.708], ["La", "4i", 0.4659, 0, 0.2406], ["Zn", "4i", 0.3176, 0, 0.3321], ["In", "2a", 0, 0, 0]], "relaxed_in": "r²SCAN", "starting_structure": "a calculated one from the Alexandria database"}, "ground_state": {"method": "r²SCAN", "program": "dft", "energy_above_hull_meV_per_atom": 27, "magnetic_order": "none"}, "notes_on_the_results": {"notes": ["By Löwdin's projections, In's p orbital along the axis of Vzz holds 0.78 electrons, and the two across it 0.79 each on average. These counts move charge from anions to cations, so they compare only between sites with like neighbours, and to about 0.03 electron. In our tests an imbalance of under 0.2 electron followed the gradient poorly.", "At La1, La2, La3, La4 and Zn, a coarser mesh of k-points may change the gradient by up to a quarter, or by 0.04 × 10²¹ V/m² where it is small.", "Where the asymmetry is near 1, Vzz's sign and axis say little."]}, "run_times": {"this_property": ["r²SCAN single point with electric field gradients, 2 runs (11 atoms): 19 s (240 k-points) and 30 s (640 k-points) on 16 vCPUs (AMD EPYC).", "r²SCAN single point (11 atoms, 240 k-points): 20 s on 16 vCPUs (AMD EPYC).", "Together these used 18 vCPU-minutes."]}}